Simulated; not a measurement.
{"material": "AlN with O on 6.25% of the anion sites and compensating vacancies on 2.08% of the cation sites, as a (0001) film at 0% biaxial strain", "series": ["AlN with 3 O on anion sites and 1 cation vacancy, in a cell of 48 formula units, as a film: the strain changes"], "method": "Plane-wave PAW DFT in our DFT code, with static nuclei, in a neutral periodic cell of 48 formula units, Al47N45O3. Structures were searched with the learned potential PET-MAD, which also proposed the steps, and relaxed on r²SCAN+rVV10's forces at the k-point (¼, ¼, ¼). Values in r²SCAN, PBEsol and LDA are each relaxed again in that functional, on its own lattice, and HSE06's are single points on the r²SCAN+rVV10 structures. Energies, gaps and charges are taken on four k-points that include Γ, after a search for lower electronic states, which also tries spin in the main method, and in the others if the gap is narrow. A gap is between the last filled and the first empty level there, a defect's included. The smooth cutoff is centred at 570 eV, or 510 eV in HSE06. The film is a bulk cell with no surfaces, whose plane is held at this strain from the same composition's stress-free wurtzite phase (positive is tensile). Its height is free. Coordinations are Hoppe's effective ones, with their weighted bond lengths. PET-MAD tried each compensating vacancy or guest anion on each site in turn, separately in each stress-free phase. The layered structure is the wurtzite's own cell, relaxed with each column's mean buckling held at zero, so it needn't be a minimum. Two cells' levels are lined up by the mean electrostatic potential at their N atoms. There is no vibrational, surface or interface energy.", "known_errors": ["The checks against measurements give mean differences, for r²SCAN+rVV10 unless another method is named. Our marks were set beforehand. A value's is in brackets, and changes between compositions or stresses have to be within 50% of their size, with 80% going the right way.", "The lattice constant a, against AlScN and GaScN films: 0.8% off on 13 values (mark 1%); the changes are 31% off; 9 of 9 go the right way. This met our marks.", "The ratio c/a, against AlScN, AlBN, GaScN and ZnMgO films: 0.9% off on 20 values (mark 1.5%); the changes are 33% off; 12 of 12 go the right way. This met our marks.", "The HSE06 gap, against AlScN, AlBN, AlYN and ZnMgO films: 12% off on 13 values (mark 10%); the changes are 39% off; 7 of 8 go the right way. This missed our marks.", "The dopant's share past which rock salt is lower than wurtzite, against where it first appears in films: 33% off on 4 values (mark 25%). This missed our marks. It's 49% against 35 to 40% in AlScN, 37% against 58% in ZnMgO, and 19% against 30% in AlCrN.", "Other dopants weren't checked, nor the effects of vacancies or strain.", "VASP's r²SCAN+rVV10 differs by 1% on 7 energies (of 339 meV per formula unit on average).", "In undoped crystals, on 33 energies (of 350 meV per formula unit on average), the differences from the RPA are 3% for r²SCAN+rVV10, 5% for r²SCAN, 9% for PBEsol, 6% for LDA and 4% for HSE06.", "A doped cell's stress-free phases are searched twice, the second time harder. So a lower form may remain.", "Another quasi-random arrangement of the dopants changed 36 energies between phases by 5% on average, and 27 meV per formula unit at most."], "energy_over_the_wurtzite_phase_meV_per_formula_unit": {"layered hexagonal (held flat)": {"r²SCAN+rVV10": 404.2, "r²SCAN": 409.4, "PBEsol": 365.5, "LDA": 372.4, "HSE06": 402.0, "methods_agree_on_the_sign": "yes"}}, "lowest_of_these": {"r²SCAN+rVV10": "wurtzite", "r²SCAN": "wurtzite", "PBEsol": "wurtzite", "LDA": "wurtzite", "HSE06": "wurtzite"}, "changes": {"from": "AlN with O on 6.25% of the anion sites and compensating vacancies on 2.08% of the cation sites, stress-free", "the layered hexagonal (held flat) phase's energy over the wurtzite phase's, in meV per formula unit": {"r²SCAN+rVV10": 205.8, "r²SCAN": 200.8, "PBEsol": 198.9, "LDA": 210.2, "HSE06": 204.4, "methods_agree_on_the_sign": "yes"}, "the wurtzite phase's gap, in eV": {"r²SCAN+rVV10": 0.0, "r²SCAN": 0.0, "PBEsol": 0.0, "LDA": 0.0, "HSE06": 0.0, "methods_agree_on_the_sign": "too close to tell"}, "the wurtzite phase's last filled and first empty levels, in eV": {"HSE06": [0.0, 0.0]}}, "phases": {"wurtzite": {"search": "PET-MAD relaxed 17 starts, of which 17 kept this phase, and r²SCAN+rVV10 refined 1.", "r²SCAN+rVV10": {"a_A": 3.104, "c_A": 4.962, "c_over_a": 1.599, "mean_u": 0.3824, "least_and_most_buckling_of_a_column_A": [0.43, 0.61], "volume_per_cation_site_A3": 20.7, "by_element": {"Al": {"coordination": 4.0, "bond_A": 1.882, "bader_charge_e": 2.5}, "N": {"coordination": 4.0, "bond_A": 1.886, "bader_charge_e": -2.5}, "O": {"coordination": 3.0, "bond_A": 1.818, "bader_charge_e": -1.75}}, "mean_stress_in_the_plane_GPa": -0.1}, "r²SCAN": {"a_A": 3.108, "c_A": 4.968}, "PBEsol": {"a_A": 3.114, "c_A": 4.972}, "LDA": {"a_A": 3.089, "c_A": 4.933}, "gap_eV": {"r²SCAN+rVV10": 3.89, "r²SCAN": 3.89, "PBEsol": 3.19, "LDA": 3.46, "HSE06": 4.64}, "lowest_sites_found": [{"what": "cation vacancy", "bonded_sites": ["N", "O", "O", "O"]}, {"what": "O", "bonded_sites": ["Al", "Al", "Al", "vacancy"], "nearest_vacancy_A": 1.9}, {"what": "O", "bonded_sites": ["Al", "Al", "Al", "vacancy"], "nearest_vacancy_A": 1.9}, {"what": "O", "bonded_sites": ["Al", "Al", "Al", "vacancy"], "nearest_vacancy_A": 1.9}]}, "layered hexagonal (held flat)": {"r²SCAN+rVV10": {"a_A": 3.104, "c_A": 4.378, "c_over_a": 1.411, "mean_u": 0.5, "least_and_most_buckling_of_a_column_A": [0.0, 0.0], "volume_per_cation_site_A3": 18.26, "by_element": {"Al": {"coordination": 3.6, "bond_A": 1.821, "bader_charge_e": 2.53}, "N": {"coordination": 3.6, "bond_A": 1.824, "bader_charge_e": -2.53}, "O": {"coordination": 2.3, "bond_A": 1.772, "bader_charge_e": -1.75}}, "mean_stress_in_the_plane_GPa": -33.5}, "r²SCAN": {"a_A": 3.108, "c_A": 4.393}, "PBEsol": {"a_A": 3.114, "c_A": 4.385}, "LDA": {"a_A": 3.089, "c_A": 4.332}, "gap_eV": {"r²SCAN+rVV10": 4.3, "r²SCAN": 4.3, "PBEsol": 3.56, "LDA": 3.88, "HSE06": 5.02}, "last_filled_and_first_empty_levels'_shifts_from_the_wurtzite_phase_eV": {"HSE06": [0.49, 0.87]}}}, "r²SCAN+rVV10_structure_of_the_wurtzite_phase": {"cell_A": [[9.312, 0.0, 0.0], [0.0, 10.752, 0.0], [0.0, 0.0, 9.923]], "fractional_positions": {"Al": "0.0000 0.0002 0.9997; 0.1668 0.2497 0.0000; 0.0000 0.1664 0.2499; 0.1664 0.4168 0.2497; 0.0000 0.0000 0.5011; 0.1663 0.2503 0.5005; 0.0000 0.1669 0.7504; 0.1659 0.4170 0.7507; 0.0000 0.5008 0.0000; 0.1682 0.7509 0.9992; 0.0000 0.6672 0.2493; 0.1664 0.9169 0.2506; 0.0000 0.5003 0.4998; 0.1667 0.7501 0.4995; 0.0000 0.6685 0.7499; 0.1668 0.9177 0.7508; 0.3373 0.9980 0.0011; 0.5000 0.2480 0.9994; 0.3329 0.1669 0.2507; 0.5000 0.4164 0.2496; 0.3326 0.0005 0.4987; 0.5000 0.2499 0.4995; 0.3320 0.1667 0.7505; 0.5000 0.4146 0.7501; 0.3339 0.4999 0.9997; 0.5000 0.7539 0.0008; 0.3333 0.6661 0.2506; 0.5000 0.9166 0.2460; 0.3331 0.4995 0.5004; 0.5000 0.7490 0.4987; 0.3339 0.6651 0.7503; 0.6627 0.9980 0.0011; 0.8332 0.2497 0.0000; 0.6671 0.1669 0.2507; 0.8335 0.4168 0.2497; 0.6674 0.0004 0.4987; 0.8337 0.2503 0.5005; 0.6680 0.1667 0.7505; 0.8341 0.4171 0.7507; 0.6661 0.4999 0.9997; 0.8318 0.7509 0.9992; 0.6667 0.6661 0.2506; 0.8336 0.9169 0.2505; 0.6669 0.4995 0.5004; 0.8333 0.7501 0.4994; 0.6661 0.6652 0.7503; 0.8332 0.9177 0.7508", "N": "0.0000 0.9997 0.1909; 0.1665 0.2503 0.1912; 0.0000 0.1664 0.4413; 0.1664 0.4168 0.4409; 0.0000 0.9996 0.6920; 0.1660 0.2510 0.6915; 0.0000 0.1669 0.9412; 0.1665 0.4169 0.9415; 0.0000 0.5006 0.1911; 0.1671 0.7501 0.1907; 0.0000 0.6671 0.4412; 0.1664 0.9164 0.4420; 0.0000 0.5019 0.6911; 0.1700 0.7518 0.6907; 0.0000 0.6680 0.9405; 0.1676 0.9178 0.9399; 0.3311 0.0012 0.1950; 0.5000 0.2496 0.1909; 0.3333 0.1672 0.4421; 0.5000 0.4166 0.4412; 0.5000 0.2459 0.6906; 0.3326 0.1654 0.9397; 0.5000 0.4152 0.9408; 0.3332 0.4997 0.1910; 0.5000 0.7475 0.1949; 0.3328 0.6663 0.4421; 0.5000 0.9165 0.4459; 0.3331 0.4984 0.6914; 0.3348 0.6665 0.9396; 0.5000 0.9166 0.9585; 0.6689 0.0012 0.1950; 0.8335 0.2503 0.1912; 0.6667 0.1672 0.4421; 0.8336 0.4168 0.4409; 0.8340 0.2511 0.6915; 0.6674 0.1654 0.9397; 0.8335 0.4169 0.9415; 0.6668 0.4997 0.1909; 0.8329 0.7501 0.1906; 0.6672 0.6663 0.4421; 0.8336 0.9164 0.4420; 0.6670 0.4984 0.6914; 0.8300 0.7518 0.6907; 0.6652 0.6665 0.9396; 0.8324 0.9178 0.9399", "O": "0.3104 0.0117 0.6812; 0.5000 0.7262 0.6811; 0.6896 0.0117 0.6812"}}, "run_times": ["one phase's search with PET-MAD, and its r²SCAN+rVV10 relaxations in our DFT code, 2 runs (95 atoms): 491 to 1,293 s each on 8 vCPUs (AMD EPYC).", "one phase's r²SCAN+rVV10 relaxations in our DFT code as a clamped film, with starts and steps from PET-MAD (95 atoms): 106 s on 8 vCPUs (Intel Xeon).", "one route's r²SCAN+rVV10 relaxations and elastic bands in our DFT code, with starts and steps from PET-MAD (95 atoms): 447 s on 8 vCPUs (AMD EPYC 9755).", "r²SCAN+rVV10 single points in our DFT code, with a search for lower electronic states and Bader charges (95 atoms): 303 s on 8 vCPUs (AMD EPYC 9755).", "the phases, bands and saddle relaxed again in r²SCAN, in our DFT code, with steps from PET-MAD (95 atoms): 422 s on 8 vCPUs (AMD EPYC 9755).", "r²SCAN single points in our DFT code, with a search for lower electronic states (95 atoms): 58 s on 8 vCPUs (AMD EPYC 9755).", "the phases, bands and saddle relaxed again in PBEsol, in our DFT code, with steps from PET-MAD (95 atoms): 247 s on 8 vCPUs (AMD EPYC 9755).", "PBEsol single points in our DFT code, with a search for lower electronic states (95 atoms): 45 s on 8 vCPUs (AMD EPYC 9755).", "the phases, bands and saddle relaxed again in LDA, in our DFT code, with steps from PET-MAD (95 atoms): 297 s on 8 vCPUs (AMD EPYC 9755).", "LDA single points in our DFT code, with a search for lower electronic states (95 atoms): 30 s on 8 vCPUs (AMD EPYC 9755).", "HSE06 single points in our DFT code, with a search for lower electronic states (95 atoms): 20 s on one H100."]}